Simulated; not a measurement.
{"formula": "NiRuS4", "space_group": "P2_1/c", "property": "orbital make-up of the electronic states", "method": {"name": "r²SCAN, with Löwdin's projections of the states", "program": "our DFT code", "known_error": "In our tests on 61 crystals, our DFT code and VASP agreed within 0.05 eV on a centre and 1 point on a share nine times in ten, but another choice of orbitals often changes a share by 10 to 60% of itself, and typically moves a centre by 0.1 eV, or by 0.3 for an early metal's d and 0.7 for a metal's p."}, "notes": ["Our DFT code projects the states on free atoms' orbitals, made orthogonal by Löwdin's method, and our own script averages over energy, so counts and shares are approximate.", "A shell's centre is the mean energy of the middle 80% of its filled states, over all its element's atoms, and its marks are the means around their 10% and 90% points. Its count includes its share of the bonds, so a formally empty shell has one too.", "Energies are from the valence-band top, and states are counted down to −12 eV, or −17 for S 3p. A shell may have gaps between its marks, so its centre is a mean and needn't be a level. Weight in a distant band can pull a mark far out, and the centre too.", "The shares of the highest filled and the lowest empty state are means over any states that are degenerate with them. Those within 0.3 eV can differ, since a flatter band nearby can outweigh that state.", "The rest of the states lies in shells that aren't named, such as most elements' outer s, or in no orbital, as between the atoms. Most metals' empty p shells aren't projected on, so their neighbours' counts and shares take in part of that weight.", "The remaining notes are on the crystal's structure and ground state.", "r²SCAN's large moments can open a gap in a chalcogenide or pnictide of Fe, Co or Ni that is really a metal, as FeSe is, though a real gap may also be over twice as wide.", "r²SCAN can choose the wrong magnetic order, or give one to a crystal that really has none."], "structure": {"cell": {"a": 5.663, "b": 5.66, "c": 5.662, "beta": 89.88}, "sites": [["Ni", "2a", 0, 0, 0], ["Ru", "2d", 0.5, 0, 0.5], ["S", "4e", 0.1103, 0.1055, 0.604], ["S", "4e", 0.396, 0.6114, 0.6122]], "relaxed_in": "r²SCAN", "starting_structure": "a calculated one from the Materials Project"}, "values": {"filled_shells": {"Ni 3d": {"electrons_per_atom": 8.5, "centre_eV": -2.88, "lower_mark_eV": -5.1, "upper_mark_eV": -1.6}, "Ru 4d": {"electrons_per_atom": 7.1, "centre_eV": -2.74, "lower_mark_eV": -6.3, "upper_mark_eV": -1.1}, "S 3p": {"electrons_per_atom": 4.3, "centre_eV": -5.14, "lower_mark_eV": -8.3, "upper_mark_eV": -2.0}}, "shares_within_0.3_eV_of_the_valence_band_top_percent": {"S 3p": 45, "Ru 4d": 26, "Ni 3d": 23, "the rest": 6}, "shares_within_0.3_eV_of_the_conduction_band_bottom_percent": {"Ni 3d": 57, "S 3p": 25, "Ru 4d": 9, "the rest": 9}, "shares_of_the_highest_filled_state_percent": {"S 3p": 55, "Ru 4d": 22, "Ni 3d": 18, "the rest": 5}, "shares_of_the_lowest_empty_state_percent": {"Ni 3d": 65, "S 3p": 20, "Ru 4d": 5, "the rest": 10}}, "ground_state": {"method": "r²SCAN", "program": "our DFT code", "energy_above_hull_meV_per_atom": 14, "magnetic_order": "antiferromagnetic"}, "run_times": {"this_property": ["Our DFT code, r²SCAN single point with density of states (24 atoms, 5×5×5 k-mesh, 9×9×9 k-mesh for the density of states, spin-polarised): 6.8 min on 16 vCPUs (AMD EPYC)."]}}